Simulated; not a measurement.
{"material": "TiAl(101) on LaAlO₃(10−14) (rhombohedral perovskite structure)", "family": "metal films on oxides and halides", "design": {"metal": "TiAl(101)", "substrate": "LaAlO3(10-14)"}, "interface": "TiAl(101) on LaAlO₃(10−14) (rhombohedral perovskite structure)", "metal_structure": "L1₀", "model": "A clean film on a clean face, at 0 K. It is strained to a common cell with at least six of its atoms to a layer, and never to a smaller one or a multiple of that, even where the two lattices match, so it usually meets the face at many different sites. The work of adhesion is the work to part them, or twice the metal's surface energy if that is less. The contact angle follows from it by the Young–Dupré equation.", "method": "r²SCAN+rVV10 with PAW at 450 eV, in the DFT code. The learned potential PET-MAD searched for the face's reconstruction and the film's placing, and DFT relaxed the lowest that it found, with the ceramic's lower half held and the film's outer layers rigid. There is no dipole correction. Each material's crystal and surface energy, and an insulator's band edges, were calculated once beforehand, and aren't among this design's timed runs.", "check_against_measurements": {"summary": "The work of adhesion was compared with published wetting, mostly read at second hand (Harding 1970, Ogino 1973, Li 1992, Gladkikh 2015, and others). Nearly all is of liquid drops, whose works were divided by 0.78, the median ratio of the liquids' measured tensions to the calculated surface energies. On 46 pairs, changes were 0.73 J/m² off, against 0.84 for predicting none, but changes of substrate alone were no better than predicting none, and Fe, Co and Ni on silica came out about 1 J/m² too low. So the least change is supported only for a change of metal. A single contact angle, fitted to all pairs, does better, at 0.60. Pairs that reacted in the laboratory were left out, though some are allowed here, such as Ti on MgO. The angle was not scored, and the height and the barrier are unchecked. Three pairs that were found later, on Y₂O₃ and BaTiO₃, were missed by 0.4 to 0.6 J/m², and leave those figures nearly as they are. Only 16 of the listed crystals were compared, so the rest are unchecked, as are films of Sb, Bi and compounds.", "properties": {"work of adhesion": {"bar": "missed, with an error in a change of 0.73 J/m² where at most 0.45 was allowed, and 73% of signs right where 80% were needed", "least_change_taken_as_resolved": "0.8 J/m²"}}, "failed": {"a work of adhesion's change between two substrates": "an error in a change of 0.68 J/m², against a bar of 0.45 and 0.60 for predicting no change"}}, "warnings": ["A barrier below about 1 eV may be no barrier at all, since r²SCAN's Fermi level stops near its own conduction edge, which lies up to 0.8 eV below HSE06's.", "The film is perfectly ordered, and none of its elements is let gather at a face. Its contact angle is only formal."], "caution": "Some of these results are doubtful; see the notes after them.", "work_of_adhesion_J_per_m2": 1.83, "work_to_part_J_per_m2": 1.83, "work_to_part_before_sides_relax_J_per_m2": 2.79, "work_to_part_by_PET_MAD_J_per_m2": 1.33, "given_back_as_sides_relax_J_per_m2": {"film": 0.18, "ceramic": 0.79}, "contact_angle_degrees": 96, "metal_surface_energy_J_per_m2": 2.05, "ceramic_surface_energy_mean_of_both_faces_J_per_m2": 1.85, "first_layer_above_highest_ceramic_atom_angstrom": 1.41, "first_layer_to_nearest_ceramic_atom": {"Al–O": {"least_angstrom": 1.83, "mean_angstrom": 2.53, "film_atoms": 6, "film_atoms_near_the_least": 3, "near_means_within_angstrom": 0.35}, "Al–La": {"least_angstrom": 3.21, "mean_angstrom": 3.36, "film_atoms": 6, "film_atoms_near_the_least": 5, "near_means_within_angstrom": 0.35}, "Al–Al": {"least_angstrom": 3.13, "mean_angstrom": 3.35, "film_atoms": 6, "film_atoms_near_the_least": 4, "near_means_within_angstrom": 0.35}, "Ti–O": {"least_angstrom": 2.13, "mean_angstrom": 2.21, "film_atoms": 6, "film_atoms_near_the_least": 6, "near_means_within_angstrom": 0.35}, "Ti–La": {"least_angstrom": 3.07, "mean_angstrom": 3.53, "film_atoms": 6, "film_atoms_near_the_least": 3, "near_means_within_angstrom": 0.35}, "Ti–Al": {"least_angstrom": 2.88, "mean_angstrom": 3.47, "film_atoms": 6, "film_atoms_near_the_least": 3, "near_means_within_angstrom": 0.35}}, "in_the_top_angstrom_of_a_cell_of_the_bare_face": "4 O and 2 La", "area_angstrom2": 81.0, "film_principal_strains": [0.0222, -0.0462], "angle_as_laid_between_film_shortest_in_plane_bond_and_face_shortest_repeat_degrees": 0.0, "k_mesh": [5, 2, 1], "electron_barrier_with_HSE06_edges_eV": 0.98, "ceramic_HSE06_gap_on_its_mesh_eV": 5.29, "barrier_range_over_the_middle_atoms_eV": 0.29, "barrier_definition": "The bulk's HSE06 conduction edge, lined up on the electrostatic potential at the slab's middle atoms, less the slab's r²SCAN+rVV10 Fermi level. The range is the span of those atoms' line-ups. That span is between single sites of a thin, relaxed slab, and isn't the mean's error. In 173 test designs the innermost atoms alone moved the mean by at most about 0.25 eV.", "bulk_HSE06_and_r2SCAN_edges_seconds_on_16_CPUs": 36, "crystals": ["LaAlO₃ is indexed in R-3c, with a = 5.353 Å, c = 13.077 Å, as DFT relaxed it. It started from the Crystallography Open Database's entry 1521190, which PET-MAD relaxed first.", "TiAl is indexed in P4/mmm, with a = 2.806 Å, c = 4.057 Å, as DFT relaxed it. It started from the Materials Project's entry mp-1953, which PET-MAD relaxed first."], "structure_relaxed_by_PET_MAD": {"cell_angstrom": [[-3.093, 4.37, 0.0], [-12.348, -8.739, 0.0], [0.0, 0.0, 29.822]], "elements": ["O", "O", "O", "O", "La", "La", "Al", "Al", "Al", "Al", "La", "La", "O", "O", "O", "O", "O", "O", "O", "O", "O", "O", "O", "O", "La", "La", "La", "La", "Al", "Al", "Al", "Al", "O", "O", "O", "O", "O", "O", "O", "O", "O", "O", "O", "O", "La", "La", "La", "La", "Al", "Al", "Al", "Al", "O", "O", "O", "O", "O", "O", "O", "O", "O", "O", "O", "O", "La", "La", "Al", "Al", "La", "La", "Al", "Al", "O", "O", "O", "O", "O", "O", "O", "O", "Ti", "Ti", "Ti", "Ti", "Ti", "Ti", "Al", "Al", "Al", "Al", "Al", "Al", "Ti", "Ti", "Ti", "Ti", "Ti", "Ti", "Al", "Al", "Al", "Al", "Al", "Al", "Ti", "Ti", "Ti", "Ti", "Ti", "Ti", "Al", "Al", "Al", "Al", "Al", "Al", "Ti", "Ti", "Ti", "Ti", "Ti", "Ti", "Al", "Al", "Al", "Al", "Al", "Al"], "positions_angstrom": [[-5.192, 0.827, 5.5], [-11.366, -3.542, 5.5], [-7.125, -2.988, 5.5], [-13.299, -7.357, 5.5], [-6.18, -1.087, 6.442], [-12.354, -5.456, 6.442], [-6.291, -4.184, 6.59], [-12.465, -8.553, 6.59], [-6.043, 2.012, 6.59], [-12.217, -2.358, 6.59], [-3.085, 1.086, 6.442], [-9.259, -3.283, 6.442], [-7.694, 1.06, 6.476], [-13.868, -3.309, 6.476], [-1.564, -1.055, 6.476], [-7.738, -5.425, 6.476], [-3.945, -1.035, 7.612], [-10.119, -5.405, 7.612], [-2.294, 3.178, 7.612], [-8.467, -1.192, 7.612], [-5.43, 1.244, 8.087], [-11.604, -3.126, 8.087], [-6.812, -3.35, 8.087], [-12.986, -7.72, 8.087], [-1.53, -1.082, 9.212], [-7.704, -5.452, 9.212], [-7.708, 1.101, 9.212], [-13.882, -3.268, 9.212], [-4.616, 0.005, 9.183], [-10.79, -4.365, 9.183], [-7.71, -2.17, 9.183], [-13.883, -6.54, 9.183], [-3.015, 1.014, 9.175], [-9.189, -3.355, 9.175], [-6.226, -0.996, 9.175], [-12.399, -5.365, 9.175], [-2.43, 3.291, 10.459], [-8.604, -1.079, 10.459], [-3.884, -1.201, 10.459], [-10.058, -5.57, 10.459], [-5.257, 1.106, 10.608], [-11.431, -3.263, 10.608], [-6.884, -3.141, 10.608], [-13.058, -7.511, 10.608], [-6.162, -1.074, 11.803], [-12.313, -5.446, 11.835], [-3.059, 1.115, 11.817], [-9.236, -3.25, 11.813], [-6.149, -4.363, 11.861], [-12.318, -8.723, 11.855], [-6.17, 2.189, 11.863], [-12.316, -2.163, 11.873], [-7.652, 1.013, 11.877], [-13.802, -3.338, 11.89], [-1.598, -0.995, 11.891], [-7.746, -5.347, 11.881], [-3.982, -1.097, 13.128], [-10.049, -5.395, 13.147], [-2.295, 3.184, 13.083], [-8.424, -1.216, 13.049], [-6.843, -3.286, 13.424], [-12.966, -7.703, 13.356], [-5.425, 1.196, 13.371], [-11.545, -3.136, 13.368], [-1.476, -1.082, 14.469], [-7.685, -5.398, 14.552], [-4.545, -0.006, 14.507], [-10.786, -4.394, 14.523], [-7.71, 1.131, 14.522], [-13.845, -3.299, 14.509], [-7.751, -2.086, 14.586], [-13.875, -6.544, 14.514], [-3.018, 1.017, 14.386], [-9.282, -3.263, 14.743], [-6.151, -0.958, 14.773], [-12.349, -5.396, 14.427], [-14.769, -5.412, 15.724], [-8.63, -0.804, 15.508], [-3.853, -1.114, 15.927], [-9.985, -5.433, 15.933], [-19.564, -7.082, 17.531], [-15.502, -4.27, 17.348], [-23.878, -10.222, 17.523], [-21.207, -5.064, 17.037], [-17.076, -2.044, 17.398], [-25.26, -7.951, 17.102], [-18.236, -4.585, 17.322], [-14.277, -1.784, 17.377], [-22.453, -7.553, 17.33], [-16.835, -6.931, 17.501], [-12.626, -3.921, 17.506], [-20.996, -9.734, 17.334], [-16.808, -5.206, 19.676], [-12.674, -2.261, 19.742], [-20.916, -8.082, 19.687], [-18.316, -2.988, 19.71], [-14.178, -0.069, 19.658], [-22.436, -5.884, 19.632], [-19.631, -5.51, 19.661], [-15.516, -2.639, 19.689], [-23.732, -8.438, 19.635], [-18.089, -7.745, 19.705], [-13.963, -4.814, 19.686], [-22.186, -10.656, 19.661], [-18.09, -6.098, 22.014], [-13.974, -3.185, 22.014], [-22.206, -9.011, 22.014], [-19.636, -3.914, 22.014], [-15.52, -1.0, 22.014], [-23.752, -6.827, 22.014], [-20.921, -6.462, 22.014], [-16.805, -3.549, 22.014], [-25.037, -9.375, 22.014], [-19.375, -8.647, 22.014], [-15.259, -5.734, 22.014], [-23.491, -11.56, 22.014], [-19.422, -7.041, 24.322], [-15.306, -4.128, 24.322], [-23.538, -9.954, 24.322], [-20.968, -4.856, 24.322], [-16.852, -1.943, 24.322], [-25.084, -7.769, 24.322], [-18.137, -4.492, 24.322], [-14.021, -1.579, 24.322], [-22.253, -7.405, 24.322], [-16.591, -6.677, 24.322], [-12.475, -3.764, 24.322], [-20.707, -9.59, 24.322]]}, "structure_relaxed_by_DFT": {"cell_angstrom": [[-3.093, 4.37, 0.0], [-12.348, -8.739, 0.0], [0.0, 0.0, 29.822]], "elements": ["O", "O", "O", "O", "La", "La", "Al", "Al", "Al", "Al", "La", "La", "O", "O", "O", "O", "O", "O", "O", "O", "O", "O", "O", "O", "La", "La", "La", "La", "Al", "Al", "Al", "Al", "O", "O", "O", "O", "O", "O", "O", "O", "O", "O", "O", "O", "La", "La", "La", "La", "Al", "Al", "Al", "Al", "O", "O", "O", "O", "O", "O", "O", "O", "O", "O", "O", "O", "La", "La", "Al", "Al", "La", "La", "Al", "Al", "O", "O", "O", "O", "O", "O", "O", "O", "Ti", "Ti", "Ti", "Ti", "Ti", "Ti", "Al", "Al", "Al", "Al", "Al", "Al", "Ti", "Ti", "Ti", "Ti", "Ti", "Ti", "Al", "Al", "Al", "Al", "Al", "Al", "Ti", "Ti", "Ti", "Ti", "Ti", "Ti", "Al", "Al", "Al", "Al", "Al", "Al", "Ti", "Ti", "Ti", "Ti", "Ti", "Ti", "Al", "Al", "Al", "Al", "Al", "Al"], "positions_angstrom": [[-5.192, 0.827, 5.5], [-11.366, -3.542, 5.5], [-7.125, -2.988, 5.5], [-13.299, -7.357, 5.5], [-6.18, -1.087, 6.442], [-12.354, -5.456, 6.442], [-6.291, -4.184, 6.59], [-12.465, -8.553, 6.59], [-6.043, 2.012, 6.59], [-12.217, -2.358, 6.59], [-3.085, 1.086, 6.442], [-9.259, -3.283, 6.442], [-7.694, 1.06, 6.476], [-13.868, -3.309, 6.476], [-1.564, -1.055, 6.476], [-7.738, -5.425, 6.476], [-3.945, -1.035, 7.612], [-10.119, -5.405, 7.612], [-2.294, 3.178, 7.612], [-8.467, -1.192, 7.612], [-5.43, 1.244, 8.087], [-11.604, -3.126, 8.087], [-6.812, -3.35, 8.087], [-12.986, -7.72, 8.087], [-1.53, -1.082, 9.212], [-7.704, -5.452, 9.212], [-7.708, 1.101, 9.212], [-13.882, -3.268, 9.212], [-4.616, 0.005, 9.183], [-10.79, -4.365, 9.183], [-7.71, -2.17, 9.183], [-13.883, -6.54, 9.183], [-3.015, 1.014, 9.175], [-9.189, -3.355, 9.175], [-6.226, -0.996, 9.175], [-12.399, -5.365, 9.175], [-2.43, 3.291, 10.459], [-8.604, -1.079, 10.459], [-3.884, -1.201, 10.459], [-10.058, -5.57, 10.459], [-5.257, 1.106, 10.608], [-11.431, -3.263, 10.608], [-6.884, -3.141, 10.608], [-13.058, -7.511, 10.608], [-6.154, -1.074, 11.838], [-12.32, -5.451, 11.867], [-3.053, 1.109, 11.847], [-9.247, -3.259, 11.857], [-6.147, -4.355, 11.865], [-12.314, -8.721, 11.868], [-6.158, 2.189, 11.871], [-12.32, -2.174, 11.88], [-7.643, 1.016, 11.842], [-13.797, -3.351, 11.859], [-1.596, -0.988, 11.868], [-7.755, -5.336, 11.862], [-3.959, -1.092, 13.121], [-10.064, -5.418, 13.142], [-2.284, 3.172, 13.069], [-8.408, -1.214, 13.014], [-6.805, -3.294, 13.407], [-12.962, -7.701, 13.34], [-5.425, 1.192, 13.353], [-11.528, -3.136, 13.334], [-1.469, -1.073, 14.518], [-7.695, -5.424, 14.567], [-4.544, -0.018, 14.486], [-10.773, -4.397, 14.501], [-7.684, 1.125, 14.536], [-13.844, -3.3, 14.573], [-7.743, -2.084, 14.518], [-13.885, -6.525, 14.496], [-3.035, 1.03, 14.368], [-9.234, -3.277, 14.604], [-6.149, -0.985, 14.673], [-12.358, -5.372, 14.402], [-14.778, -5.392, 15.699], [-8.61, -0.836, 15.491], [-3.877, -1.08, 15.96], [-9.998, -5.387, 15.951], [-19.583, -7.087, 17.523], [-15.485, -4.254, 17.368], [-23.87, -10.188, 17.53], [-21.182, -5.053, 17.106], [-17.032, -2.049, 17.372], [-25.26, -7.942, 17.162], [-18.24, -4.575, 17.31], [-14.268, -1.758, 17.379], [-22.467, -7.54, 17.38], [-16.836, -6.903, 17.504], [-12.65, -3.908, 17.515], [-20.992, -9.728, 17.31], [-16.839, -5.23, 19.682], [-12.692, -2.268, 19.77], [-20.94, -8.094, 19.7], [-18.342, -3.014, 19.695], [-14.188, -0.066, 19.664], [-22.452, -5.878, 19.65], [-19.645, -5.526, 19.681], [-15.528, -2.647, 19.702], [-23.743, -8.442, 19.661], [-18.103, -7.748, 19.709], [-13.972, -4.83, 19.692], [-22.19, -10.65, 19.663], [-18.112, -6.11, 22.014], [-13.996, -3.197, 22.014], [-22.228, -9.023, 22.014], [-19.658, -3.925, 22.014], [-15.542, -1.012, 22.014], [-23.774, -6.838, 22.014], [-20.943, -6.474, 22.014], [-16.827, -3.561, 22.014], [-25.059, -9.387, 22.014], [-19.397, -8.659, 22.014], [-15.281, -5.746, 22.014], [-23.512, -11.572, 22.014], [-19.444, -7.052, 24.322], [-15.328, -4.139, 24.322], [-23.56, -9.965, 24.322], [-20.99, -4.868, 24.322], [-16.874, -1.955, 24.322], [-25.106, -7.781, 24.322], [-18.159, -4.504, 24.322], [-14.043, -1.59, 24.322], [-22.275, -7.416, 24.322], [-16.613, -6.688, 24.322], [-12.497, -3.775, 24.322], [-20.729, -9.601, 24.322]]}, "notes_on_the_results": {"warnings": ["The ceramic's top, from which the height is taken, is at its highest O, and 0.39 Å above the bare face's. Of the atoms in its outer 1 Å, 3 of 8 O have risen by 0.13 to 0.39 Å, 2 of 8 O have sunk by 0.19 to 0.22 Å and 1 of 4 La has sunk by 0.11 Å. The rest have kept their heights within 0.1 Å."]}, "run_times": ["search of a film's placings with PET-MAD (128 atoms): 105 s on 16 vCPUs (Intel Xeon).", "r²SCAN+rVV10 relaxation of a slab, 5 runs (48 to 128 atoms): 46 to 674 s each on 16 vCPUs (AMD EPYC, Intel Xeon).", "r²SCAN+rVV10 levels of a slab (128 atoms): 75 s on 16 vCPUs (AMD EPYC)."]}